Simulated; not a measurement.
{"formula": "LiTl2MnI6", "space_group": "P-1", "property": "magnetic ground state among collinear orders", "method": {"name": "r²SCAN+U+rVV10 (U = 1.7 eV on Mn)", "program": "dft", "known_error": "On oxides and halides with a U in our tests, it told rightly whether a magnet has a net moment or is an antiferromagnet in 158 of 184, missed measured ordered moments by 0.3 μB on average, and gave an order to 10 of 11 that really have none. Its competing phases and elements may have used any of our builds. Put on one zero, their energies agreed within 0.13 meV per atom in nine of ten, but about one magnetic run in fifty ended in another state."}, "notes": ["The moments are spins alone, and a site's is that within a sphere whose radius is about 0.4 of its atom's shortest bond.", "A label such as I2 counts that element's sites, in the structure's order.", "The values with spin–orbit coupling rest on a further run, with no atom moved and the spins started along c. All the others leave it out.", "The polarisation is averaged over about 0.1 eV."], "caution": "Some of these results are doubtful; see the notes after them.", "structure": {"cell": {"a": 7.504, "b": 7.77, "c": 8.126, "alpha": 62.77, "beta": 62.6, "gamma": 62.35}, "sites": [["Li", "1a", 0, 0, 0], ["Tl", "2i", 0.2614, 0.2251, 0.2675], ["Mn", "1h", 0.5, 0.5, 0.5], ["I", "2i", 0.1763, 0.3315, 0.6984], ["I", "2i", 0.2427, 0.8057, 0.6795], ["I", "2i", 0.3328, 0.7626, 0.1661]], "relaxed_in": "r²SCAN+U+rVV10 (U = 1.7 eV on Mn)", "starting_structure": "a calculated one from the Alexandria database"}, "values": {"magnetic_order": "ferromagnetic", "kind_of_order_is_decided_in_this_method": false, "net_moment_μB_per_formula_unit": 4.0, "magnetisation_T": 0.13, "site_moments_μB": {"Mn": 4.39, "I2": -0.06, "I3": -0.05, "I1": -0.09}, "spin_polarisation_at_fermi_level_percent": 85, "whole_band_gap_of_the_insulating_spin_eV": 3.03, "with_spin_orbit": {"sizes_of_spin_moments_μB": {"Mn": 4.4}, "net_spin_moment_μB_per_formula_unit": 4.17}, "without_it_on_the_same_k_points": {"sizes_of_spin_moments_μB": {"Mn": 4.38}, "net_spin_moment_μB_per_formula_unit": 4.0}, "list_of_orders": [{"order": "parallel spins", "energy_meV_per_magnetic_atom": 0}, {"order": "spins opposed in all of the Mn–Mn pairs at 7.50 Å, none at 7.77 Å and none at 8.13 Å", "energy_meV_per_magnetic_atom": 2.3}, {"order": "spins opposed in none of the Mn–Mn pairs at 7.50 Å, none at 7.77 Å and all at 8.13 Å", "energy_meV_per_magnetic_atom": 2.7}, {"order": "spins opposed in all of the Mn–Mn pairs at 7.50 Å, none at 7.77 Å and all at 8.13 Å", "energy_meV_per_magnetic_atom": 3.9}]}, "ground_state": {"method": "r²SCAN+U+rVV10", "program": "dft", "energy_above_hull_meV_per_atom": 92}, "notes_on_the_results": {"notes": ["By their coarse meshes of k-points, the list's energies can be several meV off.", "The crystal's relaxation began in space group P1 with 10 atoms in the primitive cell, and ended within 0.03 Å of the higher symmetry of space group P-1.", "Started from a learned potential's guess instead, DFT relaxes the crystal into another form, with space group C2/c and 35.24 Å³ per atom, which is 7 meV per atom lower, and which the energy above the hull doesn't count. That form is ferromagnetic, with moments of up to 4.43 μB within atomic spheres.", "The magnetic order is undecided, since the lowest states are too close to rank with confidence. One of them has opposed spins and no net moment, and the values are for another.", "No state is clearly lower than this one, of those found from 13 collinear starts. The list's distances and energies, per Mn, are from rougher runs with fewer k-points, on the structure relaxed from parallel spins. With the two compared states relaxed and with the full k-points, the best other state lies 0.2 meV per Mn lower. That is so slight that parallel spins are shown by convention. The list leaves out further states, from +8.0 up.", "The electrons with a U may settle in several states, and this is the lowest that a search found in this cell.", "It is a half-metal, with its gap in the minority spin. The polarisation's average reaches an edge of that gap, so the polarisation isn't a half-metal's 100% in the other spin, and the crystal may only be near one.", "The crystal comes out as a metal with its U, which suits insulators: a U favours moments, and an order of charges or orbitals that would open a gap can be missed."]}}